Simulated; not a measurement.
{"formula": "C14H10Cl4Fe2N8", "space_group": "P2_1/c", "property": "effective masses", "method": {"name": "r²SCAN+rVV10 without spin–orbit coupling or phonons, as the bare bands' conductivity masses, averaged over each edge's carriers at 300 K", "program": "The DFT code and BoltzTraP2 26.3.1"}, "notes": ["The layers lie in the bc plane.", "A carrier's mass is the harmonic mean over directions.", "The distance to the next band is the least at one k-point, among the states within 0.1 eV of the edge.", "The moments are held in their order, which a real crystal may have lost at 300 K. Another order, even of nearly the same energy, can halve or double a heavy mass.", "Values are capped at 50 mₑ. A heavier mass is only rough, and the interpolation's noise can make it far too light.", "Coordinates of k are in the reciprocal axes of the conventional cell.", "The remaining notes are on the crystal's structure and ground state.", "Without a U, the gap in r²SCAN+rVV10 of a compound with moments on an open d shell can be several times too narrow.", "r²SCAN+rVV10 can choose the wrong magnetic order, or give one to a crystal that really has none."], "caution": "Some of these results are doubtful; see the notes after them.", "structure": {"cell": {"a": 14.343, "b": 9.038, "c": 6.548, "beta": 92.65}, "sites": [["Fe", "4e", 0.231, 0.1603, 0.1915], ["C", "4e", 0.0357, 0.5469, 0.546], ["C", "4e", 0.1592, 0.6456, 0.6713], ["C", "4e", 0.2558, 0.6636, 0.7414], ["C", "4e", 0.2964, 0.6977, 0.2728], ["C", "4e", 0.3909, 0.691, 0.3241], ["C", "4e", 0.3957, 0.5449, 0.8132], ["C", "4e", 0.4418, 0.6782, 0.8429], ["N", "4e", 0.0206, 0.6896, 0.5881], ["N", "4e", 0.0977, 0.7451, 0.165], ["N", "4e", 0.1248, 0.5134, 0.5997], ["N", "4e", 0.3041, 0.5367, 0.7636], ["H", "4e", 0.0393, 0.2507, 0.9444], ["H", "4e", 0.2544, 0.5985, 0.2523], ["H", "4e", 0.424, 0.5843, 0.3487], ["H", "4e", 0.4315, 0.0605, 0.328], ["H", "4e", 0.4838, 0.1801, 0.6207], ["Cl", "4e", 0.1487, 0.1327, 0.5458], ["Cl", "4e", 0.3352, 0.1838, 0.8962]], "relaxed_in": "r²SCAN+rVV10", "starting_structure": "a measured one from the Crystallography Open Database"}, "values": {"electron_mass_mₑ": 25, "electron_masses_by_direction_mₑ": {"along c": 9.4, "along b": "over 50", "normal to the bc plane": "over 50"}, "electron_mass_within_layers_mₑ": 16, "electron_density_of_states_mass_mₑ": 10, "effective_density_of_conduction_states_at_300_K_per_cm3": 8.5e+20, "conduction_bottom_at": "Γ", "distance_to_the_next_conduction_band_of_its_spin_eV": 0.0, "hole_mass_mₑ": 25, "hole_masses_by_direction_mₑ": {"along c": 9.5, "along b": "over 50", "normal to the bc plane": "over 50"}, "hole_mass_within_layers_mₑ": 17, "hole_density_of_states_mass_mₑ": 9.7, "effective_density_of_valence_states_at_300_K_per_cm3": 7.6e+20, "valence_top_at": "zone-boundary point k = (0.5, 0.5, 0)", "distance_to_the_next_valence_band_of_its_spin_eV": 0.0}, "ground_state": {"method": "r²SCAN+rVV10", "program": "dft", "energy_above_hull_meV_per_atom": 189, "magnetic_order": "antiferromagnetic", "kind_of_order_is_decided_in_this_method": false}, "notes_on_the_results": {"notes": ["Electrons, whose edge lies at Γ: 9.40 mₑ along c, 68 along b and 8300 normal to the bc plane, with a harmonic mean of 24.8. Within the layers the mass runs from 9.40 mₑ along c to 68 along b, with a harmonic mean of 16.5, or 15.8 with the heavier counted as 50. Their density-of-states mass, with all bands and valleys, is 10.5 mₑ. At the edge's own wavevector, the next band of its spin lies 0.04 eV higher. Among the states within 0.1 eV of the edge, that vertical distance falls to zero.", "Holes, whose edge lies at the zone-boundary point k = (0.5, 0.5, 0): 9.50 mₑ along c, 80 along b and 3300 normal to the bc plane, with a harmonic mean of 25.4. Within the layers the mass runs from 9.50 mₑ along c to 80 along b, with a harmonic mean of 17.0, or 16.0 with the heavier counted as 50. Their density-of-states mass, with all bands and valleys, is 9.74 mₑ. At the edge's own wavevector, the next band of its spin lies 0.12 eV lower. Among the states within 0.1 eV of the edge, that vertical distance falls to zero.", "HSE06 puts the conduction bottom near k = (0, 0, 0.33), so the electrons' masses may differ from these.", "The gap of these bands, 0.96 eV, is well under HSE06's, 2.94, but HSE06 can overstate the gaps of such compounds, so either may be the nearer.", "The remaining notes are on the crystal's structure and ground state.", "Its volume ends 5% smaller than in the measured structure from which it began. The calculation leaves out thermal and zero-point expansion.", "The magnetic order is undecided, since the lowest states are too close to rank with confidence."], "on_the_method": {"known_error": "We have no test on magnets or on bands as narrow as its electrons' and holes', whose masses depend strongly on the functional, and whose real carriers often hop as small polarons."}}, "run_times": {"this_property": ["r²SCAN+rVV10 single point with band energies, 4 runs (76 atoms, 48 k-points, spin-polarised): from 1.7 min (bands at 26 k-points) to 8.6 min (bands at 320 k-points) on 16 vCPUs (AMD EPYC), summing to 19 min.", "BoltzTraP2, band interpolation and Boltzmann transport (76 atoms, 16 bands, 46 irreducible k-points): 3 s on 4 vCPUs (AMD EPYC).", "Together these used 5.1 vCPU-hours."]}}